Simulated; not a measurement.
{"formula": "C18H20CuN2O4", "space_group": "P-1", "property": "orbital make-up of the electronic states", "method": {"name": "r²SCAN+rVV10, with Löwdin's projections of the states", "program": "our DFT code", "known_error": "In our tests on 61 crystals, our DFT code and VASP agreed within 0.05 eV on a centre and 1 point on a share nine times in ten, but another choice of orbitals often changes a share by 10 to 60% of itself, and typically moves a centre by 0.1 eV, or by 0.3 for an early metal's d and 0.7 for a metal's p."}, "notes": ["Our DFT code projects the states on free atoms' orbitals, made orthogonal by Löwdin's method, and our own script averages over energy, so counts and shares are approximate.", "A shell's centre is the mean energy of the middle 80% of its filled states, over all its element's atoms, and its marks are the means around their 10% and 90% points. Its count includes its share of the bonds, so a formally empty shell has one too.", "What a shell has below the lowest energy that is counted, as in the 2s bands of N, O and F, is left out, so its count can be short.", "Energies are from the valence-band top, and states are counted down to −12 eV. A shell may have gaps between its marks, so its centre is a mean and needn't be a level. Weight in a distant band can pull a mark far out, and the centre too.", "The shares of the highest filled and the lowest empty state are means over any states that are degenerate with them. Those within 0.3 eV can differ, since a flatter band nearby can outweigh that state.", "The rest of the states lies in shells that aren't named, such as most elements' outer s, or in no orbital, as between the atoms. Most metals' empty p shells aren't projected on, so their neighbours' counts and shares take in part of that weight.", "The remaining notes are on the crystal's structure and ground state.", "r²SCAN binds monovalent Cu in oxides too weakly against divalent Cu and the metal, by about 0.1 eV for each Cu atom in our test against measurement. So it makes Cu₂O unstable against CuO and Cu, though the real one is stable.", "Without a U, the gap in r²SCAN+rVV10 of a compound with moments on an open d shell can be several times too narrow.", "r²SCAN+rVV10 can choose the wrong magnetic order, or give one to a crystal that really has none."], "caution": "The crystal's structure or ground state is in some doubt; see the notes after the results.", "values": {"filled_shells": {"N 2p": {"electrons_per_atom": 3.3, "centre_eV": -6.05, "lower_mark_eV": -9.5, "upper_mark_eV": -1.4}, "H 1s": {"electrons_per_atom": 0.6, "centre_eV": -5.85, "lower_mark_eV": -9.6, "upper_mark_eV": -3.6}, "Cu 3d": {"electrons_per_atom": 9.3, "centre_eV": -2.81, "lower_mark_eV": -5.3, "upper_mark_eV": -1.5}, "C 2p": {"electrons_per_atom": 2.8, "centre_eV": -5.35, "lower_mark_eV": -9.3, "upper_mark_eV": -1.7}, "O 2p": {"electrons_per_atom": 4.6, "centre_eV": -5.02, "lower_mark_eV": -9.3, "upper_mark_eV": -1.3}}, "shares_within_0.3_eV_of_the_valence_band_top_percent": {"C 2p": 44, "O 2p": 28, "Cu 3d": 13, "N 2p": 8, "H 1s": 2, "the rest": 4}, "shares_within_0.3_eV_of_the_conduction_band_bottom_percent": {"Cu 3d": 55, "O 2p": 20, "N 2p": 9, "C 2p": 4, "H 1s": 1, "the rest": 11}, "shares_of_the_highest_filled_state_percent": {"C 2p": 50, "O 2p": 29, "N 2p": 10, "Cu 3d": 8, "H 1s": 2, "the rest": 1}, "shares_of_the_lowest_empty_state_percent": {"Cu 3d": 55, "O 2p": 20, "N 2p": 9, "C 2p": 4, "H 1s": 1, "the rest": 12}, "other_spins_edge_below_the_valence_band_top_eV": 0.08, "other_spins_edge_above_the_conduction_band_bottom_eV": 0.93, "top_and_bottom_have_opposite_spins": false}, "structure": {"cell": {"a": 6.2, "b": 7.882, "c": 8.506, "alpha": 71.92, "beta": 79.29, "gamma": 86.71}, "sites": [["N", "2i", 0.216, 0.9023, 0.8538], ["H", "2i", 0.0157, 0.5367, 0.3408], ["H", "2i", 0.0694, 0.5661, 0.1232], ["H", "2i", 0.0383, 1.0128, 0.6987], ["H", "2i", 0.0851, 0.62, 0.7378], ["H", "2i", 0.2389, 0.3504, 0.0387], ["H", "2i", 0.2756, 0.176, 0.2649], ["H", "2i", 0.3159, 0.7962, 0.4442], ["H", "2i", 0.3326, 0.3658, 0.5265], ["H", "2i", 0.4427, 0.3575, 0.2474], ["H", "2i", 0.4892, 0.1424, 0.3832], ["Cu", "1a", 0, 0, 0], ["C", "2i", 0.0544, 0.4777, 0.763], ["C", "2i", 0.2614, 0.3708, 0.7819], ["C", "2i", 0.3364, 0.8168, 0.1857], ["C", "2i", 0.3372, 0.317, 0.9333], ["C", "2i", 0.3888, 0.3272, 0.646], ["C", "2i", 0.4035, 0.8257, 0.8783], ["C", "2i", 0.4151, 0.7628, 0.3385], ["C", "2i", 0.4423, 0.2142, 0.2635], ["C", "2i", 0.4643, 0.7761, 0.0443], ["O", "2i", 0.1492, 0.9037, 0.1822], ["O", "2i", 0.173, 0.9389, 0.6922]], "relaxed_in": "r²SCAN+rVV10", "starting_structure": "a measured one from the Crystallography Open Database"}, "ground_state": {"method": "r²SCAN+rVV10", "program": "our DFT code", "energy_above_hull_meV_per_atom": 229, "magnetic_order": "ferromagnetic", "kind_of_order_is_decided_in_this_method": false}, "notes_on_the_results": {"notes": ["The remaining notes are on the crystal's structure and ground state.", "The magnetic order is undecided, since the lowest states are too close to rank with confidence.", "The gap depends on the order: in r²SCAN+rVV10 and on the same k-points, another state, with opposed spins and no net moment, has a gap that is 0.06 eV wider."]}, "run_times": {"this_property": ["Our DFT code, r²SCAN+rVV10 single point with density of states (45 atoms, 4×4×4 k-mesh, 504-point k-mesh for the density of states, spin-polarised): 3.0 min on 16 vCPUs (AMD EPYC)."]}}